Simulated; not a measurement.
{"formula": "Bi2O3", "space_group": "P2_1/c", "property": "lattice thermal conductivity", "of": {"temperature_K": 300}, "method": {"name": "the phonons' Boltzmann equation with three-phonon, four-phonon and isotope scattering, and wave-like tunnelling between branches, on forces from r²SCAN", "program": "The DFT code, phono3py 4.13 and FourPhonon 1.3, with our own scripts for the force constants", "known_error": "In our test of r²SCAN near 300 K on 7 crystals with such strongly damped phonons, it was typically a factor of 1.4 from the measured value, and mostly too low."}, "notes": ["The conductivity is a mean over directions, for the perfect lattice as it is at 0 K, whether or not that survives to this temperature.", "The force constants were fitted to the forces in 70 randomly displaced supercells, with Born charges found by perturbation theory with r²SCAN.", "The strongest bonds set the cubic forces' share, which says little of a loosely held atom.", "The carriers' medians are weighted by the heat that each mode carries, and that of the free path needn't be the product of the other two. These medians follow whichever modes still carry the heat, so more scattering can raise them.", "Branches are counted from the lowest at each wavevector.", "The phonons' mesh has 315 wavevectors, and a listed mode's share of the heat is that of all its equivalent wavevectors together. The modes nearest Γ also stand for the longer waves that the mesh misses, so their shares, and those of the lowest frequencies, depend on the mesh.", "Tunnelling between branches is in the conductivity, and is left out of the shares of the heat and of the medians. Tunnelling isn't calculated again for any figure in grains, with one isotope or without four-phonon scattering.", "The grains' walls are taken to scatter every phonon.", "Wavevectors q are in the reciprocal axes of the conventional cell.", "The vibrations are calculated without spin–orbit coupling, which can shift them with such heavy atoms.", "The remaining notes are on the crystal's structure and ground state.", "With spin–orbit coupling a gap in r²SCAN is usually too narrow, so it needn't be nearer the real one than the gap without."], "caution": "Some of these results are doubtful; see the notes after them.", "structure": {"cell": {"a": 5.869, "b": 8.224, "c": 7.514, "beta": 112.92}, "sites": [["Bi", "4e", 0.0239, 0.1822, 0.3624], ["Bi", "4e", 0.4588, 0.5418, 0.723], ["O", "4e", 0.2321, 0.5287, 0.991], ["O", "4e", 0.265, 0.5478, 0.373], ["O", "4e", 0.2771, 0.1964, 0.2086]], "relaxed_in": "r²SCAN", "starting_structure": "a measured one from the Crystallography Open Database"}, "values": {"conductivity_W_per_m_K": 1.8, "conductivity_by_axis_W_per_m_K": {"a": 2.1, "b": 1.4, "c": 1.9}, "principal_conductivities_W_per_m_K": [1.4, 1.9, 2.3], "isotopically_pure_conductivity_W_per_m_K": 1.8, "conductivity_in_100_nm_grains_W_per_m_K": 1.5, "lattice_thermal_diffusivity_mm2_per_s": 0.86, "isochoric_heat_capacity_MJ_per_m3_K": 2.14, "heat_carriers": {"median_free_path_nm": 15, "median_speed_km_per_s": 1.6, "median_lifetime_ps": 9.4, "percent_of_heat_capacity_that_carries_half_the_heat": 1.1}, "frequency_below_which_heat_is_carried_cm-1": {"50%": 35, "90%": 167}, "percent_of_heat_by_frequency_cm-1": {"0 to 50": 71, "50 to 100": 12, "100 to 150": 7, "150 to 200": 3, "200 to 250": 2, "250 to 300": 1, "over 300": 4}, "percent_of_heat_by_branch": {"1": 22, "2": 23, "3": 20, "4": 5, "5": 3, "6": 1, "7 to 60": 26}, "modes_that_carry_the_most_heat": [{"branch": 3, "at": "q = (1/9, 0, 0)", "equivalent_wavevectors": 2, "frequency_cm-1": 27, "speed_km_per_s": 3.8, "lifetime_ps": 37, "percent_of_heat": 4.7}, {"branch": 3, "at": "q = (1/9, 1/5, 0)", "equivalent_wavevectors": 4, "frequency_cm-1": 36, "speed_km_per_s": 3.1, "lifetime_ps": 14, "percent_of_heat": 2.3}, {"branch": 1, "at": "q = (1/9, 0, 0)", "equivalent_wavevectors": 2, "frequency_cm-1": 12, "speed_km_per_s": 1.8, "lifetime_ps": 71, "percent_of_heat": 2.0}, {"branch": 1, "at": "q = (1/9, 0, −1/7)", "equivalent_wavevectors": 2, "frequency_cm-1": 15, "speed_km_per_s": 2.0, "lifetime_ps": 50, "percent_of_heat": 1.9}, {"branch": 2, "at": "q = (0, 1/5, 0)", "equivalent_wavevectors": 2, "frequency_cm-1": 18, "speed_km_per_s": 2.1, "lifetime_ps": 32, "percent_of_heat": 1.7}, {"branch": 3, "at": "q = (0, 0, 1/7)", "equivalent_wavevectors": 2, "frequency_cm-1": 26, "speed_km_per_s": 3.6, "lifetime_ps": 15, "percent_of_heat": 1.7}, {"branch": 3, "at": "q = (1/9, 1/5, −1/7)", "equivalent_wavevectors": 4, "frequency_cm-1": 33, "speed_km_per_s": 2.8, "lifetime_ps": 12, "percent_of_heat": 1.7}, {"branch": 3, "at": "q = (0, 1/5, 1/7)", "equivalent_wavevectors": 4, "frequency_cm-1": 31, "speed_km_per_s": 3.0, "lifetime_ps": 10, "percent_of_heat": 1.6}], "heat_capacity_weighted_anharmonic_linewidth_percent_of_frequency": 4.3, "cubic_forces_at_classical_thermal_displacements_percent_of_harmonic": 17, "four_phonon_percent_of_heat_carrying_phonons_scattering": 11, "tunnelling_percent_of_conductivity": 21}, "ground_state": {"method": "r²SCAN", "program": "dft", "energy_above_hull_meV_per_atom": 0, "magnetic_order": "none"}, "notes_on_the_results": {"notes": ["The direction of the lowest principal value lies along b.", "The conductivity would be 10% higher without four-phonon scattering, and unchanged in the relaxation-time approximation.", "Our own correction for the longest sound waves, which phono3py's mesh samples poorly, gives 11% of the conductivity.", "At 300 K its phonons are strongly damped. Heat then also shifts their frequencies, which is left out, and can change the value by a third or more.", "A separate calculation of its harmonic spectrum, by frozen waves, found no imaginary mode at its own wavevectors.", "The remaining notes are on the crystal's structure and ground state.", "Without spin–orbit coupling, a wide gap in r²SCAN of an oxide of Bi is typically within about 10% of the measured edge of absorption."]}, "run_times": {"this_property": ["Drawing of randomly displaced supercells: 1 s on 4 vCPUs (AMD EPYC).", "r²SCAN single point, 72 runs: from 9 s (60 atoms, 6 k-points) to 42 s (100 atoms, 2×2×2 k-mesh) on 16 vCPUs, summing to 22 min.", "r²SCAN single point, 2 runs (60 atoms, 4 k-points): 30 s each on 4 vCPUs (Intel Xeon).", "r²SCAN DFPT permittivity and Born charges with their ground state (20 atoms, 48 k-points, 48-point k-mesh for the density and further k-points of its own for the field's response): 25 s on 16 vCPUs (AMD EPYC).", "phono3py and FourPhonon, phonon Boltzmann transport with three-phonon scattering and randomly sampled four-phonon processes, after a fit of force constants to given forces (20 atoms, 315 three-phonon q-points): 5.2 min on 16 vCPUs (AMD EPYC).", "Together these used 7.5 vCPU-hours."]}}